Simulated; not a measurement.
{"material": "amorphous SiO₂/largely crystalline HfO₂ with an oxide layer of 75% Mo and 25% P", "family": "dipole layers between amorphous silica and largely crystalline hafnia", "design": {"dopant": "Mo", "codopant": "P", "share": 25}, "added_cations_1e14_per_cm2": {"Mo": 5.44, "P": 1.81}, "method": "Learned potentials made this structure. NEP89 quenched the two films, and PET-MAD relaxed them, and then, with every mass set to 25 u, melted the middle of the stack at 5000 K, held it at 3200 K for 4.5 ps, cooled it to 1400 K in 9 ps and then to 100 K, and relaxed it. r²SCAN at 500 eV (PAW, Γ point, dipole correction) then relaxed it for up to 12 steps, towards 0.12 eV/Å. Atoms tagged 0 stayed where the potentials put them, and those tagged 2 moved as one body. The undoped stacks' and crystalline oxides' values were calculated beforehand in the DFT code, with the same PAW files. A threshold shift is the vacuum step of a blank, which is the same stack with a layer of HfO₂, less this stack's. In trials with P alone, no chain of bonds joined the silica to the hafnia in 3 of 16 cells. The shift of such a cell is that of two separate faces with the oxide between them, and not of a bonded gate stack.", "check_against_measurements": "This method missed its check: for six elements, differences between mean shifts were 0.32 V off, where 0.25 was allowed and predicting no change gives 0.44. That supports a large change's direction, and not its size. The other quantities are unchecked. No measured shift was compared for Mo. No measured shift was compared for P.", "limits": "There is no silicon channel, gate metal or fixed charge, and the layer was put at the interface by hand. The potentials have no explicit long-range electrostatics. PET-MAD's energies favour large dipoles more than r²SCAN's do, so it probably exaggerates differences between layers. The slab's free faces can set its gap. The melt's height is fixed by an assumed volume for each oxide, which the added thickness mostly repeats.", "note": "This is one small glass. Its step scatters from glass to glass by 0.6 to 1.2 V, depending on the layer, so only the mean of many is a prediction. A state's shares are as the DFT code divides it among the atoms, and another division would give other shares.", "zero_of_the_shifts": "The blank only adds HfO₂ to HfO₂, which should shift nothing, yet its vacuum step lies 0.26 ± 0.05 V from that of the stack with no layer, for an unknown cause. So the zero of these shifts is unsure by about that much, and those from the blank were mostly more negative than the measured ones. This layer's mean shift is negative from the blank and positive from the stack with no layer, so the calculation doesn't show which way it moves a threshold.", "r2SCAN": {"vacuum_step_hafnia_less_silica_eV": -1.096, "slab_gap_eV": 1.828, "highest_filled_state_shares": {"O": 0.95, "Si": 0.0, "Hf": 0.05, "Mo": 0.0, "P": 0.0}, "lowest_empty_state_shares": {"O": 0.41, "Si": 0.01, "Hf": 0.01, "Mo": 0.57, "P": 0.0}, "threshold_shift_V": -0.18, "largest_force_left_eV_per_angstrom": 0.114, "dopants": {"Mo": {"effective_coordination_number": 4.14, "oxygen_bond_angstrom": 1.8, "share_of_its_oxygens_on_Si": 0.12, "share_of_its_oxygens_on_Hf": 0.42}, "P": {"effective_coordination_number": 3.94, "oxygen_bond_angstrom": 1.531, "share_of_its_oxygens_on_Si": 0.5, "share_of_its_oxygens_on_Hf": 0.12}}, "Si_O_Si_bridges": 43, "oxygens_on_one_Si": 11, "O_O_bonds": 0}, "structure_from_the_learned_potentials": {"cell_angstrom": [10.5, 10.5, 31.0], "elements": "O O O O O O Si O Si Si Si O O O O O Si Si Si O O O O O O Si Si Si O O O Si O O O O Si O O O O Si O O O O Si Si O O Si Si O O Si O O O O O Si Si Si Si O O O Si O O O Si O O Hf O O Hf Hf Hf O O O Hf O O O O Hf O O O Hf O O Hf O O O O Hf O Hf O O Hf O O O O O O Hf Hf Hf O Hf Hf O O O Hf Hf O Hf O O O Hf O Hf O O O O O O O O Hf Hf O O Hf O O Mo O O O P O O O Mo O P O O Mo Mo O O O O O O O O O Mo O Mo O O", "tags": "0100011001001011101011011001110111101000011011110111000011000001101010102222111211211221221221212221112212222111221111111222111212112121212222111111111111111111111111111111111", "positions_angstrom": [[2.609, 7.785, 8.417], [8.286, 5.448, 11.973], [5.663, 5.964, 8.634], [4.306, 8.141, 6.469], [8.296, 1.01, 6.306], [5.812, 6.093, 11.969], [7.091, 1.669, 12.884], [8.242, 5.737, 7.629], [5.286, 4.387, 8.568], [8.946, 4.002, 11.704], [10.488, 8.053, 6.583], [6.395, 3.799, 7.558], [1.334, 5.956, 12.625], [2.153, 3.563, 5.849], [5.344, 3.743, 10.044], [1.429, 9.886, 9.245], [1.826, 6.098, 11.048], [8.825, 5.439, 6.143], [1.291, 8.279, 9.165], [3.838, 4.085, 7.906], [4.516, 1.26, 10.031], [7.419, 8.15, 12.216], [0.274, 1.742, 6.139], [7.42, 0.126, 12.664], [3.418, 6.238, 11.029], [6.728, 1.001, 6.636], [0.624, 3.317, 6.383], [4.553, 7.122, 11.8], [7.666, 6.846, 9.95], [1.331, 1.688, 12.923], [6.477, 1.127, 8.264], [5.635, 0.293, 9.361], [10.328, 4.005, 12.596], [6.661, 10.25, 10.444], [3.342, 2.92, 11.676], [6.797, 8.0, 7.653], [0.493, 3.606, 9.538], [1.538, 8.068, 6.065], [9.853, 0.628, 8.333], [2.889, 5.972, 6.394], [6.051, 10.086, 6.212], [3.698, 9.34, 13.387], [1.012, 2.087, 9.813], [4.785, 4.361, 5.489], [5.067, 10.008, 12.876], [1.391, 4.782, 10.216], [3.612, 6.362, 21.027], [0.426, 0.591, 9.632], [9.567, 6.902, 5.845], [9.489, 3.772, 10.18], [6.387, 9.463, 11.884], [7.281, 6.68, 11.531], [9.976, 4.324, 5.813], [4.895, 9.647, 8.533], [7.15, 6.618, 8.446], [6.222, 2.207, 5.652], [5.195, 8.386, 11.06], [0.19, 0.152, 11.251], [7.487, 4.775, 5.38], [0.604, 3.731, 7.937], [3.409, 4.463, 6.372], [5.507, 8.925, 7.215], [6.265, 3.812, 5.938], [4.768, 2.545, 10.962], [1.134, 7.475, 10.557], [0.049, 7.833, 8.235], [8.187, 2.719, 12.286], [2.859, 7.511, 6.833], [5.724, 2.223, 12.207], [9.984, 9.557, 6.234], [6.934, 1.804, 14.538], [9.77, 0.587, 6.726], [8.885, 3.635, 23.606], [1.892, 8.886, 23.613], [7.136, 10.3, 24.092], [3.636, 1.24, 25.62], [0.128, 6.639, 18.132], [0.078, 0.803, 20.296], [8.228, 8.592, 18.306], [5.387, 2.387, 25.194], [3.787, 7.728, 13.144], [8.158, 7.277, 16.888], [3.641, 8.931, 25.571], [9.736, 6.164, 16.466], [2.522, 2.259, 17.099], [1.889, 6.164, 23.804], [7.138, 6.491, 25.616], [3.645, 7.58, 22.102], [7.137, 5.05, 24.09], [1.888, 3.636, 23.609], [7.281, 4.644, 21.914], [5.39, 3.633, 23.607], [3.637, 10.299, 24.095], [8.636, 7.283, 19.859], [8.887, 8.884, 23.61], [1.925, 3.42, 21.437], [0.139, 6.49, 25.618], [5.386, 0.913, 23.806], [7.138, 1.241, 25.616], [6.492, 9.429, 15.116], [7.138, 5.918, 20.435], [0.074, 7.576, 21.432], [8.886, 2.388, 25.191], [3.639, 3.682, 25.565], [3.52, 9.657, 15.021], [1.89, 7.635, 25.196], [1.888, 0.914, 23.805], [0.137, 1.242, 25.618], [3.639, 6.489, 25.616], [1.723, 10.004, 20.131], [8.83, 0.257, 15.468], [3.389, 4.933, 21.73], [0.138, 10.301, 24.094], [3.638, 5.05, 24.09], [8.78, 8.721, 21.517], [0.011, 10.051, 21.983], [9.013, 3.521, 21.521], [1.834, 8.593, 21.54], [6.407, 5.02, 18.754], [0.208, 4.82, 21.896], [1.339, 4.338, 19.494], [5.388, 7.636, 25.192], [1.888, 2.387, 25.194], [0.137, 8.932, 25.569], [5.556, 8.618, 21.503], [3.809, 9.941, 21.758], [7.11, 10.059, 21.911], [8.888, 0.911, 23.803], [3.462, 0.823, 20.336], [5.386, 8.884, 23.607], [7.135, 0.688, 19.555], [7.157, 7.422, 21.894], [5.388, 6.162, 23.801], [1.877, 1.997, 19.726], [7.135, 8.933, 25.566], [9.896, 9.497, 17.424], [7.138, 3.684, 25.568], [6.549, 9.027, 19.643], [0.135, 3.683, 25.565], [0.137, 5.051, 24.091], [8.888, 7.636, 25.195], [8.888, 6.163, 23.804], [10.334, 1.931, 18.309], [0.129, 6.066, 20.012], [5.693, 3.847, 16.318], [9.039, 9.936, 19.827], [3.347, 0.503, 16.338], [5.103, 6.648, 20.4], [10.495, 8.005, 15.441], [7.248, 2.285, 18.08], [0.568, 4.96, 13.528], [8.43, 4.583, 16.637], [3.351, 2.124, 21.756], [3.436, 1.755, 14.587], [6.953, 3.928, 17.431], [7.319, 10.331, 17.595], [0.992, 0.257, 12.629], [3.32, 10.346, 17.916], [0.218, 2.269, 21.654], [3.029, 3.047, 13.51], [10.367, 9.742, 15.708], [8.482, 1.849, 20.54], [0.123, 10.064, 13.663], [4.201, 4.19, 13.849], [8.957, 4.797, 19.951], [1.598, 4.09, 14.27], [5.291, 1.159, 19.764], [1.355, 0.18, 15.983], [2.356, 9.923, 12.558], [10.177, 5.631, 14.507], [6.944, 0.378, 15.774], [5.133, 0.866, 16.351], [1.172, 3.05, 18.042], [0.563, 4.263, 16.949], [2.235, 6.85, 20.253]]}, "structure_after_r2SCAN": {"cell_angstrom": [10.5, 10.5, 31.0], "elements": "O O O O O O Si O Si Si Si O O O O O Si Si Si O O O O O O Si Si Si O O O Si O O O O Si O O O O Si O O O O Si Si O O Si Si O O Si O O O O O Si Si Si Si O O O Si O O O Si O O Hf O O Hf Hf Hf O O O Hf O O O O Hf O O O Hf O O Hf O O O O Hf O Hf O O Hf O O O O O O Hf Hf Hf O Hf Hf O O O Hf Hf O Hf O O O Hf O Hf O O O O O O O O Hf Hf O O Hf O O Mo O O O P O O O Mo O P O O Mo Mo O O O O O O O O O Mo O Mo O O", "tags": "0100011001001011101011011001110111101000011011110111000011000001101010102222111211211221221221212221112212222111221111111222111212112121212222111111111111111111111111111111111", "positions_angstrom": [[2.609, 7.785, 8.417], [8.293, 5.436, 11.958], [5.663, 5.964, 8.634], [4.306, 8.141, 6.469], [8.296, 1.01, 6.306], [5.825, 6.089, 11.957], [7.1, 1.674, 12.858], [8.242, 5.737, 7.629], [5.286, 4.387, 8.568], [8.934, 3.996, 11.649], [10.488, 8.053, 6.583], [6.395, 3.799, 7.558], [1.365, 5.927, 12.572], [2.153, 3.563, 5.849], [5.375, 3.73, 10.037], [1.449, 9.907, 9.2], [1.844, 6.114, 10.999], [8.825, 5.439, 6.143], [1.294, 8.298, 9.152], [3.838, 4.085, 7.906], [4.529, 1.241, 10.046], [7.442, 8.145, 12.204], [0.274, 1.742, 6.139], [7.436, 0.126, 12.66], [3.437, 6.241, 10.982], [6.728, 1.001, 6.636], [0.624, 3.317, 6.383], [4.57, 7.116, 11.765], [7.68, 6.84, 9.944], [1.349, 1.663, 12.915], [6.477, 1.127, 8.264], [5.647, 0.285, 9.358], [10.34, 3.976, 12.507], [6.692, 10.243, 10.424], [3.349, 2.957, 11.633], [6.797, 8.0, 7.653], [0.485, 3.616, 9.526], [1.538, 8.068, 6.065], [9.853, 0.628, 8.333], [2.889, 5.972, 6.394], [6.051, 10.086, 6.212], [3.742, 9.349, 13.337], [1.008, 2.1, 9.819], [4.785, 4.361, 5.489], [5.106, 10.006, 12.816], [1.383, 4.807, 10.175], [3.762, 6.397, 20.873], [0.441, 0.601, 9.608], [9.567, 6.902, 5.845], [9.467, 3.783, 10.123], [6.416, 9.45, 11.856], [7.294, 6.673, 11.521], [9.976, 4.324, 5.813], [4.895, 9.647, 8.533], [7.15, 6.618, 8.446], [6.222, 2.207, 5.652], [5.234, 8.366, 11.022], [0.229, 0.137, 11.222], [7.487, 4.775, 5.38], [0.604, 3.731, 7.937], [3.409, 4.463, 6.372], [5.507, 8.925, 7.215], [6.265, 3.812, 5.938], [4.781, 2.542, 10.952], [1.153, 7.507, 10.556], [0.049, 7.833, 8.235], [8.178, 2.707, 12.21], [2.859, 7.511, 6.833], [5.708, 2.226, 12.224], [9.984, 9.557, 6.234], [7.026, 1.811, 14.512], [9.77, 0.587, 6.726], [9.044, 3.67, 23.447], [2.051, 8.921, 23.454], [7.294, 10.335, 23.932], [3.794, 1.275, 25.461], [0.265, 6.649, 18.012], [0.22, 0.827, 20.154], [8.334, 8.6, 18.175], [5.546, 2.422, 25.035], [3.809, 7.735, 13.101], [8.319, 7.298, 16.74], [3.799, 8.966, 25.412], [9.87, 6.143, 16.371], [2.7, 2.273, 16.956], [2.047, 6.199, 23.644], [7.297, 6.526, 25.456], [3.796, 7.59, 21.975], [7.296, 5.084, 23.93], [2.046, 3.671, 23.449], [7.435, 4.662, 21.759], [5.549, 3.668, 23.448], [3.795, 10.334, 23.935], [8.78, 7.304, 19.716], [9.046, 8.919, 23.45], [2.093, 3.442, 21.291], [0.297, 6.525, 25.458], [5.544, 0.947, 23.646], [7.296, 1.276, 25.456], [6.515, 9.309, 15.044], [7.29, 5.936, 20.302], [0.225, 7.61, 21.283], [9.045, 2.422, 25.032], [3.797, 3.717, 25.406], [3.586, 9.677, 14.956], [2.048, 7.67, 25.036], [2.046, 0.949, 23.646], [0.295, 1.277, 25.459], [3.798, 6.524, 25.457], [1.86, 10.025, 19.98], [8.916, 0.042, 15.264], [3.54, 4.965, 21.567], [0.296, 10.336, 23.934], [3.796, 5.084, 23.93], [8.936, 8.744, 21.372], [0.156, 10.086, 21.822], [9.172, 3.541, 21.377], [1.996, 8.618, 21.39], [6.524, 5.056, 18.632], [0.362, 4.848, 21.737], [1.492, 4.359, 19.337], [5.547, 7.671, 25.032], [2.046, 2.422, 25.034], [0.295, 8.967, 25.41], [5.696, 8.633, 21.354], [3.948, 9.949, 21.592], [7.262, 10.088, 21.725], [9.046, 0.946, 23.644], [3.607, 0.841, 20.185], [5.544, 8.919, 23.447], [7.283, 0.706, 19.458], [7.307, 7.452, 21.747], [5.547, 6.196, 23.642], [2.034, 2.02, 19.561], [7.293, 8.968, 25.406], [9.985, 9.519, 17.286], [7.296, 3.719, 25.408], [6.683, 9.038, 19.477], [0.293, 3.718, 25.405], [0.296, 5.086, 23.931], [9.047, 7.671, 25.035], [9.047, 6.198, 23.644], [10.473, 1.98, 18.166], [0.267, 6.091, 19.888], [5.8, 3.802, 16.243], [9.176, 9.951, 19.668], [3.525, 0.559, 16.264], [5.255, 6.691, 20.261], [10.886, 7.929, 15.442], [7.379, 2.315, 18.045], [0.574, 4.929, 13.442], [8.544, 4.576, 16.545], [3.511, 2.146, 21.601], [3.55, 1.748, 14.471], [7.069, 3.926, 17.343], [7.438, 10.363, 17.428], [1.06, 0.236, 12.573], [3.452, 10.37, 17.828], [0.384, 2.304, 21.492], [3.064, 3.066, 13.466], [10.585, 9.649, 15.605], [8.646, 1.855, 20.431], [0.234, 9.966, 13.596], [4.178, 4.258, 13.827], [9.105, 4.812, 19.801], [1.579, 4.05, 14.199], [5.439, 1.16, 19.645], [1.469, 0.183, 15.91], [2.433, 9.942, 12.462], [10.16, 5.627, 14.381], [7.135, 0.251, 15.596], [5.263, 0.866, 16.247], [1.324, 3.072, 17.911], [0.697, 4.274, 16.818], [2.389, 6.889, 20.104]]}, "run_times": ["melt and quench of 2 cells with the learned potential PET-MAD, 64 runs (175 atoms): 2,249 to 5,786 s each on 4 vCPUs (AMD EPYC, Intel Xeon).", "r²SCAN relaxation, 127 runs (175 atoms): 171 to 1,363 s each on 16 vCPUs (AMD EPYC, Intel Xeon).", "HSE06 single point, 3 runs (175 atoms): 626 to 751 s each on 16 vCPUs (AMD EPYC).", "r²SCAN relaxation (175 atoms): 1,046 s on 16 vCPUs (Intel Xeon)."]}